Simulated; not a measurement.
{"formula": "Li5Cu3O6", "space_group": "P1", "property": "magnetic ground state among collinear orders", "method": {"name": "r²SCAN", "program": "dft", "known_error": "On insulators without a U in our tests, it told rightly whether a magnet has a net moment or is an antiferromagnet in 124 of 135, missed measured ordered moments by 0.4 μB on average, and gave an order to 9 of 22 that really have none. Its competing phases and elements may have used any of our builds. Put on one zero, their energies agreed within 0.13 meV per atom in nine of ten, but about one magnetic run in fifty ended in another state."}, "notes": ["The moments are spins alone, and a site's is that within a sphere whose radius is about 0.4 of its atom's shortest bond.", "A label such as Cu1 counts that element's sites, in the structure's order."], "caution": "Some of these results are doubtful; see the notes after them.", "structure": {"cell": {"a": 4.703, "b": 5.221, "c": 6.49, "alpha": 66.99, "beta": 79.66, "gamma": 83.37}, "sites": [["Li", "1a", 0, 0, 0], ["Li", "1a", 0.135, 0.4532, 0.6877], ["Li", "1a", 0.4536, 0.0607, 0.0826], ["Li", "1a", 0.6328, 0.3314, 0.6754], ["Li", "1a", 0.7885, 0.755, 0.3844], ["Cu", "1a", 0.2133, 0.0406, 0.535], ["Cu", "1a", 0.5641, 0.7219, 0.8588], ["Cu", "1a", 0.8853, 0.3804, 0.1964], ["O", "1a", 0.0783, 0.038, 0.271], ["O", "1a", 0.3415, 0.0754, 0.7926], ["O", "1a", 0.4416, 0.6996, 0.6055], ["O", "1a", 0.7165, 0.7359, 0.1075], ["O", "1a", 0.7765, 0.3573, 0.9416], ["O", "1a", 0.9698, 0.3805, 0.4627]], "relaxed_in": "r²SCAN", "starting_structure": "a calculated one from the Materials Project"}, "values": {"magnetic_order": "antiferromagnetic", "kind_of_order_is_decided_in_this_method": true, "net_moment_μB_per_formula_unit": 0.0, "site_moments_μB": {"Cu1": [0.6, -0.6], "Cu2": [0.59, -0.59], "Cu3": [0.1, -0.1], "O1": [0.08, -0.08], "O2": [0.15, -0.15], "O3": [0.15, -0.15], "O4": [0.07, -0.07], "O5": [0.08, -0.08], "O6": [0.08, -0.08]}, "list_of_orders": [{"order": "the ground state's order (spins opposed in none of the Cu1–Cu2 pairs at 2.79 Å, none at 3.56 Å, none at 4.60 Å and all at 5.22 Å)", "energy_meV_per_magnetic_atom": -6.6}, {"order": "spins opposed in none of the Cu1–Cu2 pairs at 2.79 Å, all at 3.56 Å, all at 4.60 Å and all at 5.22 Å", "energy_meV_per_magnetic_atom": -4.7}, {"order": "spins opposed in none of the Cu1–Cu2 pairs at 2.79 Å, all at 3.56 Å, all at 4.60 Å and none at 5.22 Å", "energy_meV_per_magnetic_atom": -3.7}, {"order": "parallel spins", "energy_meV_per_magnetic_atom": 0}, {"order": "spins opposed in all of the Cu1–Cu2 pairs at 2.79 Å, none at 3.56 Å, none at 4.60 Å and none at 5.22 Å", "energy_meV_per_magnetic_atom": 9.3}]}, "ground_state": {"method": "r²SCAN", "program": "dft", "energy_above_hull_meV_per_atom": 19}, "notes_on_the_results": {"notes": ["By their coarse meshes of k-points, the list's energies can be several meV off.", "Spins are parallel out to 4.70 Å, and opposed in all of the Cu1–Cu2 pairs at 5.22 Å and in all of the Cu1–Cu1 pairs at 5.22 Å. The spins form alternating (011) layers, 4.7 Å apart.", "This is the lowest state found from 18 collinear starts. The list's distances and energies, per magnetic atom, are from rougher runs with fewer k-points, on the structure relaxed from parallel spins. With the full k-points, and relaxed only where that promised a gain, this state lies 6.6 meV per magnetic atom below parallel spins. Relaxing this order promised next to no gain, so its structure is the one to which the parallel start relaxed. The list leaves out further states, from +1.7 up. The atoms that count as magnetic here are 2/3 of the Cu.", "Without a U, the gap in r²SCAN of a compound with moments on an open d shell can be several times too narrow."]}}